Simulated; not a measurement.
{"formula": "Ce2Rh2Ga", "space_group": "P-1", "property": "orbital make-up of the electronic states", "method": {"name": "r²SCAN, with Löwdin's projections of the states", "program": "our DFT code", "known_error": "In our tests on 61 crystals, our DFT code and VASP agreed within 0.05 eV on a centre and 1 point on a share nine times in ten, but another choice of orbitals often changes a share by 10 to 60% of itself, and typically moves a centre by 0.1 eV, or by 0.3 for an early metal's d and 0.7 for a metal's p."}, "notes": ["Our DFT code projects the states on free atoms' orbitals, made orthogonal by Löwdin's method, and our own script averages over energy, so counts and shares are approximate.", "A shell's centre is the mean energy of the middle 80% of its filled states, over all its element's atoms, and its marks are the means around their 10% and 90% points. Its count includes its share of the bonds, so a formally empty shell has one too.", "Energies are from the Fermi level, and states are counted down to −12 eV, or −17 for Ce 5d, Ga 4s and Ga 4p. A shell may have gaps between its marks, so its centre is a mean and needn't be a level. Weight in a distant band can pull a mark far out, and the centre too.", "Densities of states are of both spins, and are converged to about 5%, except beside narrow peaks and in dips. Those at the Fermi level are averaged over about 0.1 eV, so beside a steep edge they take in its tail.", "The rest of the states lies in shells that aren't named, such as most elements' outer s, or in no orbital, as between the atoms. Most metals' empty p shells aren't projected on, so their neighbours' counts and shares take in part of that weight.", "The d shell of Ce is wide enough to take in part of the neighbours' states, so its weight in the filled states and at the Fermi level can be too high.", "These states are calculated without spin–orbit coupling, which would split Ce 4f.", "The remaining notes are on the crystal's structure and ground state.", "The crystal's structure is within 0.1 Å of space group C2/m.", "r²SCAN leaves the 4f electron of trivalent Ce at the Fermi level, which can make an insulator a metal. A partly filled 4f shell has several states in r²SCAN, and a calculation can end in one that is up to 0.1 eV per atom above the lowest.", "r²SCAN can give a metal moments that are too large, or that the real one lacks, and can choose the wrong order."], "caution": "The crystal's structure or ground state is in some doubt; see the notes after the results.", "values": {"filled_shells": {"Ce 5d": {"electrons_per_atom": 2.3, "centre_eV": -2.45, "lower_mark_eV": -5.0, "upper_mark_eV": -0.4}, "Ce 4f": {"electrons_per_atom": 1.1, "centre_eV": -0.82, "lower_mark_eV": -2.9, "upper_mark_eV": -0.1}, "Rh 4d": {"electrons_per_atom": 8.2, "centre_eV": -2.85, "lower_mark_eV": -4.0, "upper_mark_eV": -1.6}, "Ga 4s": {"electrons_per_atom": 1.1, "centre_eV": -6.84, "lower_mark_eV": -7.5, "upper_mark_eV": -2.9}, "Ga 4p": {"electrons_per_atom": 2.0, "centre_eV": -2.5, "lower_mark_eV": -4.2, "upper_mark_eV": -0.5}}, "states_at_the_fermi_level_per_eV_per_atom": 1.05, "mean_states_per_eV_per_atom_in_ranges_from_the_fermi_level": {"−1.5 to 0 eV": 0.72, "−0.3 to 0 eV": 1.04, "0 to 0.3 eV": 1.6, "0 to 1.5 eV": 3.45}, "shares_at_the_fermi_level_percent": {"Ce 4f": 53, "Ce 5d": 22, "Rh 4d": 10, "Ga 4p": 7, "Ga 4s": 1, "the rest": 6}, "states_at_the_fermi_level_per_eV_per_atom_of_its_element": {"Ce 5d": 0.58, "Ce 4f": 1.4, "Rh 4d": 0.25, "Ga 4s": 0.052, "Ga 4p": 0.39}}, "structure": {"cell": {"a": 5.369, "b": 5.387, "c": 7.823, "alpha": 87.48, "beta": 87.24, "gamma": 64.85}, "sites": [["Ce", "2i", 0.1547, 0.1518, 0.5822], ["Ce", "2i", 0.3367, 0.3399, 0.1313], ["Rh", "2i", 0.146, 0.638, 0.7731], ["Rh", "2i", 0.3636, 0.8481, 0.2259], ["Ga", "1a", 0, 0, 0], ["Ga", "1h", 0.5, 0.5, 0.5]], "relaxed_in": "r²SCAN", "starting_structure": "a calculated one from the Open Quantum Materials Database"}, "ground_state": {"method": "r²SCAN", "program": "our DFT code", "energy_above_hull_meV_per_atom": 26, "magnetic_order": "antiferromagnetic", "kind_of_order_is_decided_in_this_method": false}, "notes_on_the_results": {"notes": ["Within 1.5 eV of the Fermi level the density of states, per eV and atom and averaged over about 0.1 eV, is highest (5.72) at +0.60 eV. It stays above half of that from +0.33 to +1.03 eV. Within 1.5 eV of the Fermi level it is lowest (0.46) at −1.40 eV.", "The remaining notes are on the crystal's structure and ground state.", "The crystal's relaxation began in space group Cmce with 10 atoms in the primitive cell, and didn't keep that symmetry.", "The magnetic order is undecided, since the lowest states are too close to rank with confidence."]}, "run_times": {"this_property": ["Our DFT code, r²SCAN single point with density of states (20 atoms, 175 k-points, 896-point k-mesh for the density of states, spin-polarised): 11 min on 16 vCPUs (AMD EPYC)."]}}